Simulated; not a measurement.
{"formula": "Sr3LaMn4O10", "space_group": "Pm", "property": "plasma frequency and Fermi velocity", "method": {"name": "r²SCAN+U (U = 1.7 eV on Mn)", "program": "The DFT code and BoltzTraP2 26.3.1", "known_error": "In our tests on 28 metals, its plasma frequencies missed the measured ones by 13% in the median and were mostly too high, most of all in the magnets Fe and FeSn, at 1.7 and 2.6 times the measured."}, "notes": ["BoltzTraP2 interpolated the bands from 663 irreducible k-points. The sums over the Fermi surface are at 300 K, without spin–orbit coupling. The plasma frequency is Drude's, unscreened. All electrons are taken to have one mean free path λ, which isn't calculated. Correlations that make electrons heavier are left out.", "These figures depend on the U, and this method can leave a real Mott insulator metallic.", "These are the figures of the magnetic order that is given, and can change much with that order.", "The remaining notes are on the crystal's structure and ground state.", "r²SCAN+U can choose the wrong magnetic order, or give one to a crystal that really has none."], "caution": "Some of these results are doubtful; see the notes after them.", "structure": {"cell": {"a": 5.517, "b": 3.931, "c": 10.678, "beta": 89.93}, "sites": [["Sr", "1a", 0, 0, 0], ["Sr", "1a", 0.0866, 0, 0.51], ["Sr", "1a", 0.4999, 0, 0.7754], ["La", "1a", 0.5981, 0, 0.2765], ["Mn", "1b", 0.0231, 0.5, 0.7608], ["Mn", "1b", 0.068, 0.5, 0.2582], ["Mn", "1b", 0.5211, 0.5, 0.0204], ["Mn", "1b", 0.5632, 0.5, 0.5213], ["O", "1a", 0.0781, 0, 0.2477], ["O", "1a", 0.4992, 0, 0.0446], ["O", "1a", 0.5779, 0, 0.5262], ["O", "1a", 0.9988, 0, 0.7453], ["O", "1b", 0.2468, 0.5, 0.9153], ["O", "1b", 0.2913, 0.5, 0.6386], ["O", "1b", 0.3643, 0.5, 0.352], ["O", "1b", 0.7468, 0.5, 0.8682], ["O", "1b", 0.7822, 0.5, 0.1466], ["O", "1b", 0.8455, 0.5, 0.414]], "relaxed_in": "r²SCAN+U (U = 1.7 eV on Mn)", "starting_structure": "a calculated one from the Materials Project"}, "values": {"plasma_frequency_eV": 2.19, "rms_fermi_velocity_1e5_m_per_s": 5.6, "resistivity_times_mean_free_path_1e-16_ohm_m2": 60.6, "lowest_plasma_frequency_eV": 0.09, "highest_plasma_frequency_eV": 3.74, "resistivity_times_mean_free_path_along_best_axis_1e-16_ohm_m2": 21.4, "resistivity_times_mean_free_path_along_worst_axis_1e-16_ohm_m2": null, "spin_polarisation_of_current_percent": 13}, "ground_state": {"method": "r²SCAN+U", "program": "dft", "energy_above_hull_meV_per_atom": 1, "magnetic_order": "ferrimagnetic", "kind_of_order_is_decided_in_this_method": false}, "notes_on_the_results": {"notes": ["The plasma frequency is 3.74 eV along b, 0.64 along a and 0.09 along c, with a root mean square of 2.19.", "The resistivity times λ is 21.4 × 10⁻¹⁶ Ω m² along b, 364 along a and 24000 along c, with a harmonic mean of 60.6. A product of over 999 isn't given as a value, since it is only rough, and the k-mesh's noise can make it far too low.", "The mean plasma frequency is 1.65 eV for the majority spin and 1.45 eV for the minority spin, which add in squares. In these sums the two spins have 0.04 and 0.04 states per eV and atom, with root-mean-square velocities of 6.13 and 5.09 × 10⁵ m/s. With one relaxation time, the current's spin polarisation is 13%, in favour of the majority spin.", "A plasma frequency under 0.2 eV may be mostly the k-mesh's noise.", "Its free electrons move almost only along one direction. Such a metal often opens a gap by a Peierls distortion, which needs a larger cell or less symmetry than the relaxation allows.", "The remaining notes are on the crystal's structure and ground state.", "The ground state's Fermi level lies about 1.1 eV above a gap of about 0.3 eV, with 1 electron between them for every 18 atoms.", "The crystal comes out as a metal with its U, which suits insulators: a U favours moments, and an order of charges or orbitals that would open a gap can be missed."]}, "run_times": {"this_property": ["r²SCAN+U single point with band energies, 5 runs (18 atoms, 396 k-points, spin-polarised): from 63 s (bands at 95 k-points) to 1.9 min (bands at 320 k-points) on 16 vCPUs (AMD EPYC), summing to 8.1 min.", "BoltzTraP2, band interpolation and Boltzmann transport, 3 runs (18 atoms, 4 bands): from 3 s (95 irreducible k-points) to 3 s (663 irreducible k-points) on 4 vCPUs (AMD EPYC), summing to 9 s.", "Together these used 2.2 vCPU-hours."]}}